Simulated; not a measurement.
{"formula": "La2V2N3", "space_group": "C2/m", "property": "magnetic ground state among collinear orders", "method": {"name": "r²SCAN", "program": "dft", "known_error": "On metals of V to Ni other than oxides and halides in our tests, it told rightly whether a magnet has a net moment or is an antiferromagnet in 82 of 96, made strong magnets' net moments 14% too large on average, and gave moments to 13 of 22 that have no magnetic order. Its competing phases and elements may have used any of our builds. Put on one zero, their energies agreed within 0.13 meV per atom in nine of ten, but about one magnetic run in fifty ended in another state."}, "notes": ["The moments are spins alone, and a site's is that within a sphere whose radius is about 0.4 of its atom's shortest bond.", "A label such as N1 counts that element's sites, in the structure's order.", "Plain r²SCAN's moments in the antiferromagnetic metals that we tested were about right where the measured ones are large, but 1 to 2 μB too high where those are about 2 μB or less. Plain r²SCAN also gives moments, small or large, to many metals that have no magnetic order."], "caution": "Some of these results are doubtful; see the notes after them.", "values": {"magnetic_order": "antiferromagnetic", "kind_of_order_is_decided_in_this_method": true, "net_moment_μB_per_formula_unit": 0.0, "site_moments_μB": {"V": [0.72, -0.72], "N1": [0.06, -0.06]}, "list_of_orders": [{"order": "the ground state's order (spins opposed in all of the V–V pairs at 2.68 Å, none at 3.95 Å and none at 5.14 Å)", "energy_meV_per_magnetic_atom": -12.0}, {"order": "spins opposed in half of the V–V pairs at 2.68 Å, all at 3.95 Å and none at 5.14 Å (0.2 μB on V)", "energy_meV_per_magnetic_atom": -0.8}, {"order": "no moments", "energy_meV_per_magnetic_atom": 0}]}, "structure": {"cell": {"a": 11.875, "b": 3.402, "c": 5.729, "beta": 117.25}, "sites": [["La", "4i", 0.3972, 0, 0.1898], ["V", "4i", 0.1641, 0, 0.3262], ["N", "2a", 0, 0, 0], ["N", "4i", 0.2574, 0, 0.7162]], "relaxed_in": "r²SCAN", "starting_structure": "a calculated one from the Alexandria database"}, "ground_state": {"method": "r²SCAN", "program": "dft", "energy_above_hull_meV_per_atom": 75}, "notes_on_the_results": {"notes": ["By their coarse meshes of k-points, the list's energies can be several meV off.", "Spins are opposed in all of the V–V pairs at 2.70 Å and in none at 3.40 Å. The spins form alternating (101) layers, 2.0 Å apart. The pairs that N bridges at over 140° are V–N–V at 3.98 Å (180°), all parallel.", "This is the lowest state found from 14 collinear starts. The list's distances and energies, per V, are from rougher runs with fewer k-points, on the structure relaxed from parallel spins. With the two compared states relaxed and with the full k-points, this state lies 19.4 meV per V below the state without moments."]}}